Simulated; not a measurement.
{"title": "The residual resistivity of Ta (bcc) with Al on sites of Ta, 6.0 for each 100 of all its sites", "composition, at.%": {"Ta": 94.0, "Al": 6.0}, "the perfect crystal": "Ta (bcc), Im-3m (229)", "series": ["The residual resistivity of Ta (bcc) with Al on sites of Ta", "The residual resistivity of Ta (bcc) with defects, about 6 for each 100 of all the crystal's sites", "The residual resistivity of metals with Al on sites of the host, about 6 for each 100 of all the crystal's sites"], "method": "The Kubo–Greenwood formula, summed by our own script on the levels and velocities of plane-wave PAW DFT in VASP 6.6.1, in r²SCAN, PBEsol and LDA, all on structures that PBEsol relaxed at 400 eV on 2×2×2 k-points. Each method has one self-consistent run on each cell, on 8 other inequivalent k-points, at 400 eV, with a Gaussian smearing of 0.1 eV and the PBE PAW datasets Al and Ta. The runs have no spin, and no moments were tried. A periodic cell conducts perfectly by itself, so each one's conductivity, as a mean over directions, was summed with an added scattering rate η of 0.1 to 0.5 eV (a Lorentzian's half width), and fitted to 1/(ρ + aη) + cη. The result is the cells' mean ρ, and the extrapolation is our own. The atoms are at rest, so it leaves out phonons, as well as grain boundaries, surfaces, spin–orbit coupling and localisation beyond the cell.", "structures found by": "Three supercells of different shapes each had 200 Ta sites. In each, 12 random Ta atoms were replaced by Al. Each cell was shaken and relaxed on the learned potential PET-MAD, and PBEsol then relaxed its atoms and its cell. The disorder is frozen in, and wasn't annealed. We didn't calculate whether the crystal would hold so much, or would hold it in this form, so a real film may instead have other defects, clusters or a second phase.", "our tests": "We compared about 680 of our results with about 3 defects for each 100 sites, in PBEsol, with the dilute limit by another method and program, which they needn't match exactly. In hosts with ample carriers, about 530 defects with no spin gave a median of 0.99 times that limit, with four fifths between 0.78 and 1.22 times, and all between 0.3 and 2.5. Another 70 weak scatterers, whose limit is under 5 µΩ·cm, gave 0.8 to 2.3 times, and 34 that were run with spin 0.2 to 1.9. In semimetals and other hosts with few carriers, 46 gave 0.1 to 3.3 times. That leaves out the cases that we call unresolved and ten whose guests lay in another place, and no larger amount was compared. The functionals share these errors, so their spread is no bound on them.", "lab check": "This method narrowly passed its lab check on crystals. r²SCAN (or PBEsol, for three with moments) was off by a factor of 1.32 on average, where our limit for passing is 1.35, against the measured residual resistivities of 21 crystals with 2 to 26% of vacancies or solutes. It gave 0.6 to 1.3 times the measured value, but 3.5 times for one nitride whose perfect crystal is unstable. It put in the right order all ten pairs that differ only in amount, and whose measured values differ by over 20%. None had interstitials or exchanged atoms, and none was of NiAl, TiN, Ru, Mo, Rh or Ir.", "results": {"r²SCAN": {"the residual resistivity, in µΩ·cm": 31.5, "the same from each cell alone, µΩ·cm": [31.8, 29.4, 33.2], "the same from η of 0.2 to 0.6 eV, µΩ·cm": 32.1, "the same for the perfect crystal, which should give zero, µΩ·cm": 0.0, "states at the Fermi level, per eV and atom": 1.1, "the perfect crystal's states there": 1.2}, "PBEsol": {"the residual resistivity, in µΩ·cm": 30.4, "the same from each cell alone, µΩ·cm": [31.5, 28.4, 31.3], "the same from η of 0.2 to 0.6 eV, µΩ·cm": 31.0, "the same for the perfect crystal, which should give zero, µΩ·cm": 0.0, "states at the Fermi level, per eV and atom": 1.1, "the perfect crystal's states there": 1.3}, "LDA": {"the residual resistivity, in µΩ·cm": 29.9, "the same from each cell alone, µΩ·cm": [31.4, 28.0, 30.3], "the same from η of 0.2 to 0.6 eV, µΩ·cm": 30.5, "the same for the perfect crystal, which should give zero, µΩ·cm": 0.0, "states at the Fermi level, per eV and atom": 1.1, "the perfect crystal's states there": 1.3}}, "the methods' range, as % of their mean": 5, "the resistivity over the number of defects for each 100 of all the sites, µΩ·cm": {"r²SCAN": 5.2, "PBEsol": 5.1, "LDA": 5.0}, "each element's rough share of the states at the Fermi level within the atoms' spheres, in r²SCAN, %": {"Ta": 100, "Al": 0}, "the relaxed cells, in PBEsol": {"density, g/cm³": 16.4, "the perfect crystal's density, g/cm³": 17.1, "swelling over the perfect crystal with as many sites, % by volume (unsure by 0.5 points or more)": -0.6, "the largest principal strain of any cell against the perfect crystal, at equal volumes, % (unsure by up to 2 points)": 0.5, "rms move of the atoms from their sites, Å": 0.04, "shortest and typical distance from an atom of the first element to the nearest of the second, Å": {"Al–Al": [2.84, 3.68], "Al–Ta": [2.76, 2.82], "Ta–Ta": [2.75, 2.81]}}, "the first cell": {"vectors, Å": [[-3.263, -6.534, -13.075], [3.262, -13.073, 6.54], [-14.675, -1.635, 4.902]], "atoms, Å": [["Al", -4.88, -17.99, -4.9], ["Al", -8.14, -17.99, 1.65], ["Al", -1.63, -14.72, -1.63], ["Al", 0.04, -13.04, 0.03], ["Al", -9.78, -9.94, -0.01], ["Al", -9.82, -6.39, 0.0], ["Al", -9.81, -13.08, 6.53], ["Al", -1.63, -4.9, -1.79], ["Al", -0.02, -9.8, 3.25], ["Al", -4.91, -8.18, 4.92], ["Al", -1.64, -4.9, 1.77], ["Al", -11.41, -4.92, 4.91], ["Ta", -9.77, -19.62, -3.26], ["Ta", -8.15, -17.99, -4.91], ["Ta", -6.52, -16.35, -6.54], ["Ta", -6.54, -19.62, -3.24], ["Ta", -3.25, -16.32, -6.55], ["Ta", -1.6, -14.7, -8.16], ["Ta", -1.66, -17.97, -4.92], ["Ta", -14.68, -14.71, -4.91], ["Ta", -13.01, -13.08, -6.53], ["Ta", -14.69, -17.99, -1.62], ["Ta", -13.05, -16.36, -3.27], ["Ta", -11.41, -14.74, -4.9], ["Ta", -9.83, -13.06, -6.53], ["Ta", -8.15, -11.45, -8.15], ["Ta", -6.57, -9.77, -9.77], ["Ta", -4.89, -8.2, -11.43], ["Ta", -13.02, -19.63, 0.01], ["Ta", -11.42, -17.97, -1.65], ["Ta", -9.77, -16.34, -3.26], ["Ta", -8.16, -14.71, -4.93], ["Ta", -6.52, -13.06, -6.52], ["Ta", -4.89, -11.46, -8.2], ["Ta", -3.24, -9.77, -9.78], ["Ta", -8.16, -17.98, -1.61], ["Ta", -6.54, -16.34, -3.24], ["Ta", -4.89, -14.73, -4.91], ["Ta", -3.26, -13.09, -6.53], ["Ta", -1.63, -11.46, -8.18], ["Ta", -4.9, -17.98, -1.65], ["Ta", -3.26, -16.36, -3.26], ["Ta", -1.63, -14.71, -4.89], ["Ta", -0.01, -16.36, -3.28], ["Ta", -16.33, -9.81, -6.52], ["Ta", -14.69, -8.18, -8.18], ["Ta", -14.69, -11.45, -4.94], ["Ta", -13.03, -9.77, -6.52], ["Ta", -11.42, -8.17, -8.16], ["Ta", -14.67, -14.71, -1.61], ["Ta", -13.07, -13.08, -3.29], ["Ta", -11.43, -11.44, -4.89], ["Ta", -9.8, -9.81, -6.53], ["Ta", -8.16, -8.16, -8.16], ["Ta", -6.5, -6.56, -9.79], ["Ta", -13.04, -16.35, 0.02], ["Ta", -11.43, -14.7, -1.64], ["Ta", -9.78, -13.09, -3.29], ["Ta", -8.15, -11.44, -4.89], ["Ta", -6.53, -9.82, -6.53], ["Ta", -4.88, -8.19, -8.15], ["Ta", -3.28, -6.53, -9.8], ["Ta", -11.41, -17.98, 1.63], ["Ta", -9.8, -16.35, 0.0], ["Ta", -8.18, -14.7, -1.62], ["Ta", -6.5, -13.11, -3.29], ["Ta", -4.89, -11.42, -4.89], ["Ta", -3.25, -9.82, -6.55], ["Ta", -16.29, -9.8, -3.27], ["Ta", -6.51, -16.33, -0.03], ["Ta", -4.86, -14.7, -1.64], ["Ta", -3.27, -13.05, -3.27], ["Ta", -1.63, -11.45, -4.89], ["Ta", -3.29, -16.36, 0.01], ["Ta", 0.0, -13.06, -3.26], ["Ta", 0.01, -16.35, 0.03], ["Ta", -14.68, -8.18, -4.9], ["Ta", -13.07, -6.56, -6.53], ["Ta", -14.67, -11.44, -1.62], ["Ta", -13.05, -9.8, -3.28], ["Ta", -11.39, -8.15, -4.85], ["Ta", -9.77, -6.55, -6.57], ["Ta", -13.05, -13.08, 0.02], ["Ta", -11.45, -11.48, -1.66], ["Ta", -9.79, -9.81, -3.23], ["Ta", -8.17, -8.17, -4.87], ["Ta", -6.54, -6.52, -6.54], ["Ta", -4.89, -4.89, -8.17], ["Ta", -13.06, -16.37, 3.24], ["Ta", -11.43, -14.7, 1.64], ["Ta", -9.78, -13.06, -0.01], ["Ta", -8.11, -11.49, -1.68], ["Ta", -6.53, -9.81, -3.25], ["Ta", -4.91, -8.19, -4.91], ["Ta", -3.26, -6.53, -6.54], ["Ta", -9.82, -16.31, 3.27], ["Ta", -8.15, -14.71, 1.64], ["Ta", -6.52, -13.09, 0.0], ["Ta", -4.89, -11.43, -1.62], ["Ta", -3.26, -9.8, -3.27], ["Ta", -1.64, -8.18, -4.91], ["Ta", -6.5, -16.32, 3.26], ["Ta", -4.88, -14.69, 1.63], ["Ta", -3.27, -13.06, 0.01], ["Ta", -1.63, -11.42, -1.62], ["Ta", -14.66, -11.43, 1.64], ["Ta", -1.64, -14.69, 1.63], ["Ta", 1.63, -14.72, 1.64], ["Ta", -16.29, -6.53, -3.27], ["Ta", -14.65, -8.17, -1.61], ["Ta", -13.06, -6.54, -3.24], ["Ta", -13.0, -9.82, 0.0], ["Ta", -11.37, -8.16, -1.6], ["Ta", -9.76, -6.55, -3.22], ["Ta", -8.19, -4.91, -4.87], ["Ta", -13.06, -13.06, 3.27], ["Ta", -11.42, -11.46, 1.68], ["Ta", -8.16, -8.16, -1.57], ["Ta", -6.53, -6.53, -3.26], ["Ta", -4.89, -4.89, -4.92], ["Ta", -11.45, -14.72, 4.88], ["Ta", -9.79, -13.1, 3.29], ["Ta", -8.14, -11.48, 1.67], ["Ta", -6.55, -9.81, 0.01], ["Ta", -4.91, -8.17, -1.64], ["Ta", -3.3, -6.57, -3.31], ["Ta", -1.62, -4.9, -4.88], ["Ta", -9.79, -16.31, 6.52], ["Ta", -8.12, -14.72, 4.91], ["Ta", -6.51, -13.08, 3.27], ["Ta", -4.89, -11.41, 1.64], ["Ta", -3.24, -9.76, 0.01], ["Ta", -1.63, -8.14, -1.64], ["Ta", -4.89, -14.72, 4.91], ["Ta", -3.25, -13.04, 3.27], ["Ta", -1.66, -11.44, 1.59], ["Ta", 0.01, -9.79, 0.03], ["Ta", -1.62, -14.68, 4.89], ["Ta", 0.01, -13.03, 3.23], ["Ta", -12.97, -13.04, 6.55], ["Ta", -14.68, -4.9, -1.63], ["Ta", -14.61, -8.2, 1.58], ["Ta", -12.99, -6.51, -0.01], ["Ta", -11.45, -4.84, -1.7], ["Ta", -13.05, -9.78, 3.27], ["Ta", -11.39, -8.16, 1.6], ["Ta", -8.12, -4.87, -1.65], ["Ta", -6.52, -3.25, -3.28], ["Ta", -11.41, -11.42, 4.87], ["Ta", -9.77, -9.79, 3.25], ["Ta", -8.17, -8.16, 1.58], ["Ta", -6.5, -6.52, 0.01], ["Ta", -4.88, -4.9, -1.65], ["Ta", -3.3, -3.24, -3.33], ["Ta", -11.43, -14.73, 8.18], ["Ta", -8.15, -11.43, 4.89], ["Ta", -6.54, -9.81, 3.24], ["Ta", -4.91, -8.17, 1.64], ["Ta", -3.23, -6.49, -0.02], ["Ta", -8.13, -14.72, 8.18], ["Ta", -6.52, -13.05, 6.53], ["Ta", -4.89, -11.42, 4.9], ["Ta", -3.24, -9.79, 3.26], ["Ta", -1.65, -8.14, 1.62], ["Ta", -0.05, -6.46, -0.01], ["Ta", -3.27, -13.09, 6.52], ["Ta", -1.63, -11.45, 4.92], ["Ta", 0.03, -13.12, 6.54], ["Ta", 1.62, -11.45, 4.89], ["Ta", -14.62, -4.86, 1.61], ["Ta", -13.06, -6.54, 3.24], ["Ta", -11.44, -4.85, 1.7], ["Ta", -9.79, -3.3, 0.0], ["Ta", -13.04, -9.78, 6.51], ["Ta", -11.44, -8.14, 4.86], ["Ta", -9.74, -6.54, 3.24], ["Ta", -8.13, -4.86, 1.64], ["Ta", -6.47, -3.26, 0.0], ["Ta", -11.41, -11.41, 8.19], ["Ta", -9.78, -9.8, 6.54], ["Ta", -8.14, -8.18, 4.87], ["Ta", -6.53, -6.51, 3.26], ["Ta", -4.87, -4.91, 1.64], ["Ta", -3.24, -3.29, -0.01], ["Ta", -1.63, -1.66, -1.66], ["Ta", -9.79, -13.09, 9.79], ["Ta", -8.14, -11.45, 8.18], ["Ta", -6.54, -9.83, 6.55], ["Ta", -3.3, -6.56, 3.29], ["Ta", -0.06, -3.3, 0.0], ["Ta", -1.65, -8.17, 4.92], ["Ta", 0.0, -6.6, 3.3], ["Ta", -13.06, -3.24, 3.28], ["Ta", -13.09, -6.57, 6.56], ["Ta", -9.75, -3.25, 3.28], ["Ta", -8.15, -1.64, 1.61], ["Ta", -8.17, -4.9, 4.89], ["Ta", -6.51, -3.26, 3.28], ["Ta", -4.89, -1.62, 1.64], ["Ta", -0.01, -0.04, 0.01]]}, "run_times": ["relaxations with the learned potential PET-MAD, and not DFT, 4 runs (200 atoms): 35 to 104 s each on 4 vCPUs (AMD EPYC).", "PBEsol relaxation, in VASP, 6 runs (200 atoms): 259 to 2,704 s each on 32 vCPUs (AMD EPYC, Intel Xeon).", "r²SCAN single point with optical matrix elements, in VASP, 6 runs (200 atoms): 2,905 to 3,941 s each on 32 vCPUs (AMD EPYC, Intel Xeon).", "PBEsol single point with optical matrix elements, in VASP, 6 runs (200 atoms): 925 to 2,373 s each on 32 vCPUs (AMD EPYC, Intel Xeon).", "LDA single point with optical matrix elements, in VASP, 6 runs (200 atoms): 1,363 to 2,697 s each on 32 vCPUs (AMD EPYC, Intel Xeon)."]}